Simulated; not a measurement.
{"formula": "NaCrO2", "space_group": "R-3m", "property": "orbital make-up of the electronic states", "method": {"name": "r²SCAN+U (U = 1 eV on Cr), with Löwdin's projections of the states", "program": "our DFT code", "known_error": "In our tests on eleven compounds of Cr to Ni, VASP's U, which acts on other orbitals than our DFT code's, gave the d states 1 to 9 points more of the valence edge, in one made the lowest empty state another band's, and moved the d states' centre up by up to 0.4 eV and the anion's p down by up to 0.6 in the five where those were compared, while another choice of orbitals often changes a share by 10 to 60% of itself."}, "notes": ["Our DFT code projects the states on free atoms' orbitals, made orthogonal by Löwdin's method, and our own script averages over energy, so counts and shares are approximate.", "A shell's centre is the mean energy of the middle 80% of its filled states, over all its element's atoms, and its marks are the means around their 10% and 90% points. Its count includes its share of the bonds, so a formally empty shell has one too.", "What a shell has below the lowest energy that is counted, as in the 2s bands of N, O and F, is left out, so its count can be short.", "Energies are from the valence-band top, and states are counted down to −12 eV. A shell may have gaps between its marks, so its centre is a mean and needn't be a level. Weight in a distant band can pull a mark far out, and the centre too.", "The U lowers the filled states of the shell that it acts on and raises the empty ones, so these figures depend on its size.", "The shares of the highest filled and the lowest empty state are means over any states that are degenerate with them. Those within 0.3 eV can differ, since a flatter band nearby can outweigh that state.", "The rest of the states lies in shells that aren't named, such as most elements' outer s, or in no orbital, as between the atoms. Most metals' empty p shells aren't projected on, so their neighbours' counts and shares take in part of that weight.", "The remaining notes are on the crystal's structure and ground state.", "In our tests on oxides, the gap in r²SCAN with a U missed measured ones by 0.5 eV on average, and was about as often too wide as too narrow.", "r²SCAN+U can choose the wrong magnetic order, or give one to a crystal that really has none."], "caution": "The crystal's structure or ground state is in some doubt; see the notes after the results.", "structure": {"cell": {"a": 2.977, "c": 15.889}, "sites": [["Na", "3a", 0, 0, 0], ["Cr", "3b", 0, 0, 0.5], ["O", "6c", 0, 0, 0.233]], "relaxed_in": "r²SCAN+U (U = 1 eV on Cr)", "starting_structure": "a calculated one from the Materials Project"}, "values": {"filled_shells": {"Cr 3d": {"electrons_per_atom": 4.1, "centre_eV": -2.17, "lower_mark_eV": -5.1, "upper_mark_eV": -0.3}, "O 2p": {"electrons_per_atom": 5.1, "centre_eV": -3.34, "lower_mark_eV": -5.1, "upper_mark_eV": -1.3}}, "shares_within_0.3_eV_of_the_valence_band_top_percent": {"Cr 3d": 64, "O 2p": 32, "the rest": 4}, "shares_within_0.3_eV_of_the_conduction_band_bottom_percent": {"Cr 3d": 75, "O 2p": 15, "the rest": 10}, "shares_of_the_highest_filled_state_percent": {"Cr 3d": 59, "O 2p": 38, "the rest": 3}, "shares_of_the_lowest_empty_state_percent": {"Cr 3d": 71, "O 2p": 13, "the rest": 16}}, "ground_state": {"method": "r²SCAN+U", "program": "our DFT code", "energy_above_hull_meV_per_atom": 0, "magnetic_order": "antiferromagnetic"}, "notes_on_the_results": {"notes": ["The remaining notes are on the crystal's structure and ground state.", "A non-collinear magnetic order, of which none was calculated, is likely to be lower.", "In its magnetic order, a distortion strains the crystal by up to 0.3% and shifts atoms by up to 0.01 Å, which is averaged out in the structure that is given."]}, "run_times": {"this_property": ["Our DFT code, r²SCAN+U single point with density of states (16 atoms, 5×5×5 k-mesh, 1,210-point k-mesh for the density of states, spin-polarised): 62 s on 16 vCPUs (AMD EPYC)."]}}